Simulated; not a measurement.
{"formula": "ZnSnAs2", "space_group": "R3m", "property": "lattice thermal conductivity", "of": {"temperature_K": 300}, "method": {"name": "the phonons' Boltzmann equation with three-phonon, four-phonon and isotope scattering but none by electrons, and wave-like tunnelling between branches, on forces from r²SCAN+rVV10", "program": "The DFT code, phono3py 4.13 and FourPhonon 1.3, with our own scripts for the force constants", "known_error": "In our test of r²SCAN near 300 K on 44 crystals that are bonded in three dimensions, it lay typically 13% above single crystals' measured values and 50% above polycrystals', and one in ten was off by a factor of 2. None of those was a metal or a magnet, or held hydrogen."}, "notes": ["The conductivity is a mean over directions, for the perfect lattice as it is at 0 K, whether or not that survives to this temperature.", "The force constants were fitted to the forces in 150 randomly displaced supercells, without the long-range forces of Born charges, which need a gap.", "The strongest bonds set the cubic forces' share, which says little of a loosely held atom.", "The carriers' medians are weighted by the heat that each mode carries, and that of the free path needn't be the product of the other two. These medians follow whichever modes still carry the heat, so more scattering can raise them.", "Branches are counted from the lowest at each wavevector.", "The phonons' mesh has 3,249 wavevectors, and a listed mode's share of the heat is that of all its equivalent wavevectors together. The modes nearest Γ also stand for the longer waves that the mesh misses, so their shares, and those of the lowest frequencies, depend on the mesh.", "The grains' walls are taken to scatter every phonon. The values by axis within one grain include tunnelling.", "The crystal is taken as perfectly ordered, and any mixing of its elements on one kind of site, as in a solid solution, would usually lower the conductivity, and greatly if their masses differ widely.", "An element's sites are numbered in the order in which the structure lists them.", "The heat capacity and the diffusivity too are the vibrations' alone.", "The supercells' electrons are smeared by 0.2 eV, which weakens any anomaly that comes from the Fermi surface.", "Wavevectors q are in the reciprocal axes of the conventional cell.", "The values leave out spin–orbit coupling."], "caution": "The crystal's structure or ground state is in some doubt; see the notes after the results.", "values": {"conductivity_W_per_m_K": 15, "conductivity_by_axis_W_per_m_K": {"a": 18, "b": 18, "c": 10}, "isotopically_pure_conductivity_W_per_m_K": 16, "conductivity_in_100_nm_grains_W_per_m_K": 6.5, "conductivity_by_axis_within_one_100_nm_grain_W_per_m_K": {"a": 7.7, "b": 7.7, "c": 4.1}, "frequency_below_which_heat_is_carried_in_100_nm_grains_cm-1": {"50%": 58, "90%": 108}, "percent_of_heat_by_the_lowest_three_branches_in_100_nm_grains": 63, "lattice_thermal_diffusivity_mm2_per_s": 9.6, "isochoric_heat_capacity_MJ_per_m3_K": 1.57, "heat_carriers": {"median_free_path_nm": 180, "median_speed_km_per_s": 2.2, "median_lifetime_ps": 85, "percent_of_heat_capacity_that_carries_half_the_heat": 1.2}, "frequency_below_which_heat_is_carried_cm-1": {"50%": 43, "90%": 81}, "percent_of_heat_by_frequency_cm-1": {"0 to 20": 14, "20 to 40": 34, "40 to 60": 28, "60 to 80": 14, "80 to 100": 5, "100 to 120": 2, "over 120": 4}, "percent_of_heat_by_branch": {"1": 31, "2": 28, "3": 21, "4": 10, "5": 9, "6": 1, "7 to 12": 1}, "modes_that_carry_the_most_heat": [{"branch": 3, "at": "q = (1/19, 0, 0)", "equivalent_wavevectors": 6, "frequency_cm-1": 23, "speed_km_per_s": 4.5, "lifetime_ps": 270, "percent_of_heat": 4.8}, {"branch": 2, "at": "q = (1/19, 0, 0)", "equivalent_wavevectors": 6, "frequency_cm-1": 12, "speed_km_per_s": 2.5, "lifetime_ps": 680, "percent_of_heat": 3.6}, {"branch": 1, "at": "q = (1/19, 0, 0)", "equivalent_wavevectors": 6, "frequency_cm-1": 10, "speed_km_per_s": 2.2, "lifetime_ps": 640, "percent_of_heat": 2.7}, {"branch": 3, "at": "q = (1/19, 1/19, 1/3)", "equivalent_wavevectors": 12, "frequency_cm-1": 43, "speed_km_per_s": 4.0, "lifetime_ps": 120, "percent_of_heat": 2.5}, {"branch": 3, "at": "q = (0, 1/19, 1/3)", "equivalent_wavevectors": 6, "frequency_cm-1": 32, "speed_km_per_s": 4.1, "lifetime_ps": 140, "percent_of_heat": 2.0}, {"branch": 3, "at": "q = (1/19, 0, 1/3)", "equivalent_wavevectors": 6, "frequency_cm-1": 30, "speed_km_per_s": 4.0, "lifetime_ps": 140, "percent_of_heat": 1.9}, {"branch": 1, "at": "q = (0, 1/19, 1/3)", "equivalent_wavevectors": 6, "frequency_cm-1": 14, "speed_km_per_s": 1.9, "lifetime_ps": 580, "percent_of_heat": 1.8}, {"branch": 3, "at": "q = (1/19, 1/19, 0)", "equivalent_wavevectors": 6, "frequency_cm-1": 38, "speed_km_per_s": 4.2, "lifetime_ps": 130, "percent_of_heat": 1.6}], "heat_capacity_weighted_anharmonic_linewidth_percent_of_frequency": 1.2, "cubic_forces_at_classical_thermal_displacements_percent_of_harmonic": 18, "four_phonon_percent_of_heat_carrying_phonons_scattering": 12, "tunnelling_percent_of_conductivity": 0}, "measured": ["Measured on ZnSnAs2 (chalcopyrite, I-42d): thermal conductivity 15 W/(m K) (300 K).", "Measured on ZnSnAs2 (I-42d): thermal conductivity 7.4 W/(m K) (298 K)."], "structure": {"cell": {"a": 4.136, "c": 20.218}, "sites": [["Zn", "3a", 0, 0, 0], ["Sn", "3a", 0, 0, 0.4817], ["As", "3a", 0, 0, 0.355], ["As", "3a", 0, 0, 0.873]], "relaxed_in": "r²SCAN+rVV10", "starting_structure": "a calculated one from the Alexandria database"}, "ground_state": {"method": "r²SCAN+rVV10", "program": "dft", "energy_above_hull_meV_per_atom": 41, "magnetic_order": "none"}, "notes_on_the_results": {"notes": ["In r²SCAN+rVV10 the crystal has no gap, or one of under 0.1 eV. Heat that electrons carry, which is most of a good metal's, is left out, and so is their scattering of phonons. In our test, InAs, InSb and black phosphorus, whose calculated gaps are under 0.1 eV, came within 13% of their measured conductivities. Cu, TiC and θ-TaN came within 15% of the lattice's part in published calculations that have that scattering, but W was 4 times as high. Al was about 2 to 3.5 times as high as published even without it. TiN, HfN, TaC and NbC, which were checked for their high values, were 4 to 9 times as high as published lattice parts.", "The conductivity would be 14% higher without four-phonon scattering, and 2% lower in the relaxation-time approximation.", "Our own correction for the longest sound waves, which phono3py's mesh samples poorly, gives 10% of the conductivity.", "By the fitted force constants, the lowest optical mode at Γ is 47 cm⁻¹, moving the atoms mostly perpendicular to c, with 45% of its kinetic energy on As (29% on As1 and 15% on As2), 29% on Zn and 27% on Sn; and the lowest mode of the waves that double the cell, at q = (0, 0, 3/2), is 35 cm⁻¹, moving the atoms mostly perpendicular to c, with 43% of its kinetic energy on Sn, 41% on As (23% on As2 and 18% on As1) and 16% on Zn. Under 40 cm⁻¹ the fit can be off by tens of cm⁻¹, and can hide a weak instability. A mode can be low because its atoms are heavy, so these shares needn't show which atom is held most loosely.", "A separate calculation of its harmonic spectrum, by frozen waves, found no imaginary mode at its own wavevectors.", "The remaining notes are on the crystal's structure and ground state.", "The crystal lies 41 meV per atom above another structure of this formula, a measured one (COD 2310651) in space group I-42d.", "The ground state's bands, in r²SCAN+rVV10, touch or overlap only slightly, and that functional can close a real gap."]}, "run_times": {"this_property": ["Drawing of randomly displaced supercells: 1 s on 4 vCPUs (AMD EPYC).", "r²SCAN+rVV10 single point, 150 runs: from 8 s (16 atoms, 36 k-points) to 43 s (32 atoms, 75 k-points) on 16 vCPUs (AMD EPYC), summing to 44 min.", "r²SCAN+rVV10 single point, 4 runs (16 atoms, 3×3×3 k-mesh): 24 to 28 s each on 4 vCPUs (AMD EPYC), summing to 1.7 min.", "phono3py and FourPhonon, phonon Boltzmann transport with three-phonon scattering and randomly sampled four-phonon processes, after a fit of force constants to given forces (4 atoms, 3,249 three-phonon q-points): 3.0 min on 16 vCPUs (Intel Xeon).", "Together these used 13 vCPU-hours."]}}